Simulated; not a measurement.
{"material": "amorphous SiO₂/largely crystalline HfO₂ with an oxide layer of 50% La and 50% U", "family": "dipole layers between amorphous silica and largely crystalline hafnia", "design": {"dopant": "U", "codopant": "La", "share": 50}, "added_cations_1e14_per_cm2": {"La": 3.63, "U": 3.63}, "method": "Learned potentials made this structure. NEP89 quenched the two films, and PET-MAD relaxed them, and then, with every mass set to 25 u, melted the middle of the stack at 5000 K, held it at 3200 K for 4.5 ps, cooled it to 1400 K in 9 ps and then to 100 K, and relaxed it. r²SCAN at 500 eV (PAW, Γ point, dipole correction) then relaxed it for up to 12 steps, towards 0.12 eV/Å. Atoms tagged 0 stayed where the potentials put them, and those tagged 2 moved as one body. The undoped stacks' and crystalline oxides' values were calculated beforehand in the DFT code, with the same PAW files. A threshold shift is the vacuum step of a blank, which is the same stack with a layer of HfO₂, less this stack's.", "check_against_measurements": "This method missed its check: for six elements, differences between mean shifts were 0.32 V off, where 0.25 was allowed and predicting no change gives 0.44. That supports a large change's direction, and not its size. The other quantities are unchecked. No measured shift was compared for U.", "limits": "There is no silicon channel, gate metal or fixed charge, and the layer was put at the interface by hand. The potentials have no explicit long-range electrostatics. PET-MAD's energies favour large dipoles more than r²SCAN's do, so it probably exaggerates differences between layers. The slab's free faces can set its gap. The melt's height is fixed by an assumed volume for each oxide, which the added thickness mostly repeats.", "note": "This is one small glass. Its step scatters from glass to glass by 0.6 to 1.2 V, depending on the layer, so only the mean of many is a prediction. A state's shares are as the DFT code divides it among the atoms, and another division would give other shares.", "zero_of_the_shifts": "The blank only adds HfO₂ to HfO₂, which should shift nothing, yet its vacuum step lies 0.26 ± 0.05 V from that of the stack with no layer, for an unknown cause. So the zero of these shifts is unsure by about that much, and those from the blank were mostly more negative than the measured ones.", "threshold_shift_of_all_cells_V": {"mean": -0.339, "standard_error": 0.064, "cells": 125, "mean_from_the_stack_with_no_layer": -0.081}, "r2SCAN": {"vacuum_step_hafnia_less_silica_eV": -2.367, "slab_gap_eV": 1.719, "highest_filled_state_shares": {"Si": 0.03, "O": 0.92, "Hf": 0.0, "U": 0.02, "La": 0.03}, "lowest_empty_state_shares": {"Si": 0.0, "O": 0.13, "Hf": 0.01, "U": 0.86, "La": 0.0}, "threshold_shift_V": 0.588, "largest_force_left_eV_per_angstrom": 0.081, "dopants": {"La": {"effective_coordination_number": 5.36, "oxygen_bond_angstrom": 2.467, "share_of_its_oxygens_on_Si": 0.32, "share_of_its_oxygens_on_Hf": 0.42}, "U": {"effective_coordination_number": 5.07, "oxygen_bond_angstrom": 2.059, "share_of_its_oxygens_on_Si": 0.17, "share_of_its_oxygens_on_Hf": 0.57}}, "Si_O_Si_bridges": 42, "oxygens_on_one_Si": 12, "O_O_bonds": 0}, "structure_from_the_learned_potentials": {"cell_angstrom": [10.5, 10.5, 30.0], "elements": "Si O O Si O O O O O O O O O O Si O O O O Si O Si O Si O O O Si O O Si O Si Si O O O O O Si O O Si Si Si Si Si O O O O O O Si Si O O O Si Si Si Si O O O O O O Si Si O O O O O Hf O O Hf Hf O O O Hf Hf O Hf O Hf O O Hf O O O O O O O O O O Hf Hf O Hf O Hf Hf Hf O O Hf O O O O O O O O Hf O O O O O O Hf O O Hf O Hf Hf O Hf O Hf Hf Hf O O O O U O La O La U O O O O U O La O O O O La O O O O U O O", "tags": "01100000110010110111111101010010011001101110101111100110110000110000011012222112121222122211122222122121112111112111221112112121122211112221212211111111111111111111111111", "positions_angstrom": [[5.218, 5.362, 8.027], [0.381, 2.518, 16.665], [6.094, 9.206, 16.077], [4.324, 3.213, 6.138], [1.137, 1.319, 5.954], [6.629, 0.207, 6.156], [0.399, 10.289, 8.108], [4.559, 6.758, 7.468], [0.505, 4.517, 9.667], [1.224, 1.834, 10.288], [2.836, 3.386, 5.496], [2.194, 7.564, 6.684], [10.046, 8.603, 12.193], [7.838, 1.337, 8.274], [1.517, 3.201, 9.413], [0.999, 8.515, 9.996], [4.456, 1.588, 6.267], [9.062, 9.285, 9.88], [8.417, 8.004, 15.078], [7.839, 1.584, 12.426], [5.495, 5.383, 9.604], [4.356, 9.883, 9.446], [3.456, 0.441, 10.226], [5.796, 2.035, 14.413], [0.028, 6.51, 5.535], [4.682, 1.117, 15.187], [10.154, 7.907, 7.689], [8.689, 9.197, 11.504], [5.563, 3.87, 5.262], [4.366, 4.037, 7.56], [3.188, 3.688, 11.745], [4.326, 9.26, 6.315], [7.028, 4.199, 5.964], [9.635, 4.275, 8.845], [6.314, 6.518, 15.514], [3.38, 8.829, 8.68], [7.637, 2.713, 6.172], [7.41, 8.241, 11.758], [0.524, 9.962, 17.219], [1.472, 2.885, 6.232], [3.563, 6.601, 14.31], [5.184, 6.857, 11.708], [5.758, 8.367, 11.793], [0.607, 7.782, 6.366], [1.076, 8.733, 11.61], [0.201, 0.11, 6.487], [7.083, 7.872, 16.039], [7.106, 5.12, 11.912], [8.641, 2.523, 13.496], [8.392, 0.058, 12.339], [3.02, 2.101, 12.185], [1.792, 2.91, 7.824], [9.182, 0.542, 6.175], [5.67, 5.381, 11.23], [8.355, 2.375, 9.371], [9.522, 5.233, 7.585], [8.122, 4.026, 9.411], [2.857, 3.772, 10.145], [10.381, 8.952, 8.921], [7.81, 1.194, 6.672], [5.103, 0.162, 6.708], [3.623, 8.076, 7.254], [9.852, 2.626, 8.679], [7.987, 1.971, 10.858], [5.194, 0.178, 8.316], [0.514, 9.245, 5.651], [6.644, 5.122, 7.259], [0.252, 3.848, 5.759], [9.777, 5.136, 5.998], [2.315, 1.019, 11.188], [3.375, 2.79, 17.155], [8.309, 4.967, 5.276], [2.265, 4.489, 18.919], [5.508, 8.388, 22.913], [5.51, 5.669, 22.729], [2.012, 6.924, 24.311], [2.011, 5.67, 22.729], [3.572, 7.424, 17.196], [8.897, 5.666, 20.619], [5.506, 1.668, 24.302], [5.21, 1.618, 18.734], [3.756, 0.375, 24.667], [7.223, 9.696, 21.079], [7.257, 9.506, 23.199], [0.259, 4.261, 23.216], [2.006, 3.143, 22.92], [5.514, 5.684, 20.516], [7.255, 2.815, 24.736], [9.005, 1.668, 24.305], [9.008, 3.146, 22.924], [7.256, 4.378, 21.047], [7.41, 8.314, 19.402], [7.117, 1.7, 20.673], [7.257, 8.07, 24.733], [2.002, 0.42, 22.716], [9.012, 5.674, 22.735], [9.005, 0.421, 22.716], [2.01, 8.39, 22.913], [7.548, 1.789, 17.629], [0.256, 2.815, 24.738], [5.506, 0.417, 22.715], [9.369, 7.435, 19.846], [3.758, 4.258, 23.209], [2.207, 0.389, 20.616], [0.255, 4.848, 21.066], [5.514, 0.531, 20.509], [3.76, 8.072, 24.732], [3.78, 3.078, 19.236], [7.591, 3.056, 19.211], [0.207, 8.599, 18.818], [5.805, 9.684, 18.9], [5.5, 4.26, 19.004], [5.509, 6.922, 24.312], [3.804, 10.245, 17.209], [8.716, 3.932, 15.949], [3.787, 4.404, 21.048], [7.255, 0.374, 24.672], [3.762, 5.627, 24.684], [5.155, 9.101, 13.074], [3.774, 6.918, 20.591], [5.546, 7.11, 18.938], [3.759, 9.506, 23.195], [1.981, 1.654, 19.024], [4.689, 4.249, 11.87], [7.259, 5.627, 24.689], [2.028, 0.548, 15.229], [9.009, 8.393, 22.921], [0.295, 10.063, 20.969], [5.79, 0.552, 16.999], [5.509, 3.142, 22.917], [0.266, 5.627, 24.692], [2.005, 1.668, 24.304], [1.498, 7.067, 19.335], [10.21, 8.782, 15.702], [2.094, 5.633, 20.567], [8.907, 9.775, 19.03], [0.26, 9.508, 23.197], [0.254, 0.373, 24.672], [9.011, 6.925, 24.317], [8.916, 0.537, 20.581], [7.258, 4.26, 23.214], [7.157, 6.87, 20.818], [3.756, 2.816, 24.733], [0.263, 8.071, 24.731], [2.214, 4.532, 12.713], [2.058, 1.128, 16.999], [10.324, 5.852, 13.941], [3.784, 9.198, 14.79], [9.368, 2.207, 19.714], [4.351, 5.116, 16.073], [8.975, 2.06, 15.745], [9.442, 0.271, 15.351], [1.979, 7.594, 12.252], [5.39, 9.151, 10.419], [7.0, 1.346, 15.328], [3.845, 8.273, 18.886], [5.696, 3.628, 14.717], [7.828, 5.306, 13.957], [10.417, 7.436, 17.173], [6.259, 1.677, 12.881], [3.787, 1.718, 20.82], [1.632, 10.249, 11.957], [0.38, 4.961, 17.454], [2.126, 9.499, 19.125], [8.768, 4.708, 18.853], [7.668, 7.754, 17.534], [1.339, 8.24, 14.798], [1.702, 6.219, 13.916], [1.954, 5.185, 15.79], [3.849, 9.653, 20.963]]}, "structure_after_r2SCAN": {"cell_angstrom": [10.5, 10.5, 30.0], "elements": "Si O O Si O O O O O O O O O O Si O O O O Si O Si O Si O O O Si O O Si O Si Si O O O O O Si O O Si Si Si Si Si O O O O O O Si Si O O O Si Si Si Si O O O O O O Si Si O O O O O Hf O O Hf Hf O O O Hf Hf O Hf O Hf O O Hf O O O O O O O O O O Hf Hf O Hf O Hf Hf Hf O O Hf O O O O O O O O Hf O O O O O O Hf O O Hf O Hf Hf O Hf O Hf Hf Hf O O O O U O La O La U O O O O U O La O O O O La O O O O U O O", "tags": "01100000110010110111111101010010011001101110101111100110110000110000011012222112121222122211122222122121112111112111221112112121122211112221212211111111111111111111111111", "positions_angstrom": [[5.218, 5.362, 8.027], [0.607, 2.297, 16.486], [6.34, 9.032, 15.904], [4.324, 3.213, 6.138], [1.137, 1.319, 5.954], [6.629, 0.207, 6.156], [0.399, 10.289, 8.108], [4.559, 6.758, 7.468], [0.53, 4.456, 9.689], [1.29, 1.743, 10.258], [2.836, 3.386, 5.496], [2.194, 7.564, 6.684], [10.126, 8.472, 12.175], [7.838, 1.337, 8.274], [1.54, 3.139, 9.406], [1.022, 8.472, 9.953], [4.456, 1.588, 6.267], [9.085, 9.252, 9.89], [8.608, 7.819, 14.894], [7.991, 1.447, 12.352], [5.506, 5.335, 9.598], [4.423, 9.816, 9.436], [3.583, 0.326, 10.338], [5.926, 1.902, 14.268], [0.028, 6.51, 5.535], [4.854, 0.916, 15.012], [10.154, 7.907, 7.689], [8.76, 9.067, 11.498], [5.563, 3.87, 5.262], [4.366, 4.037, 7.56], [3.255, 3.577, 11.682], [4.326, 9.26, 6.315], [7.028, 4.199, 5.964], [9.677, 4.252, 8.823], [6.487, 6.359, 15.318], [3.38, 8.829, 8.68], [7.637, 2.713, 6.172], [7.509, 8.068, 11.698], [0.717, 9.753, 17.068], [1.472, 2.885, 6.232], [3.755, 6.444, 14.193], [5.251, 6.757, 11.708], [5.868, 8.249, 11.681], [0.607, 7.782, 6.366], [1.142, 8.646, 11.559], [0.201, 0.11, 6.487], [7.285, 7.682, 15.85], [7.17, 5.004, 11.843], [8.825, 2.362, 13.431], [8.429, -0.106, 12.358], [3.056, 2.021, 12.182], [1.792, 2.91, 7.824], [9.182, 0.542, 6.175], [5.719, 5.285, 11.208], [8.455, 2.332, 9.337], [9.522, 5.233, 7.585], [8.187, 3.968, 9.434], [2.911, 3.677, 10.102], [10.381, 8.952, 8.921], [7.81, 1.194, 6.672], [5.103, 0.162, 6.708], [3.623, 8.076, 7.254], [9.912, 2.606, 8.596], [8.277, 1.836, 10.824], [5.194, 0.178, 8.316], [0.514, 9.245, 5.651], [6.644, 5.122, 7.259], [0.252, 3.848, 5.759], [9.777, 5.136, 5.998], [2.366, 0.929, 11.181], [3.629, 2.488, 16.994], [8.309, 4.967, 5.276], [2.564, 4.252, 18.69], [5.771, 8.043, 22.703], [5.772, 5.324, 22.519], [2.274, 6.579, 24.101], [2.273, 5.325, 22.519], [3.782, 7.23, 17.025], [9.153, 5.356, 20.412], [5.769, 1.323, 24.092], [5.527, 1.363, 18.573], [4.019, 0.03, 24.457], [7.479, 9.371, 20.877], [7.52, 9.161, 22.989], [0.521, 3.916, 23.006], [2.268, 2.798, 22.71], [5.762, 5.371, 20.306], [7.517, 2.471, 24.526], [9.268, 1.323, 24.095], [9.27, 2.802, 22.714], [7.509, 4.054, 20.842], [7.66, 8.015, 19.198], [7.382, 1.377, 20.505], [7.52, 7.725, 24.523], [2.264, 0.075, 22.506], [9.275, 5.33, 22.525], [9.267, 0.076, 22.506], [2.273, 8.045, 22.702], [7.868, 1.503, 17.433], [0.518, 2.47, 24.528], [5.769, 0.072, 22.505], [9.629, 7.114, 19.625], [4.02, 3.913, 22.999], [2.46, 0.099, 20.417], [0.52, 4.552, 20.839], [5.78, 0.222, 20.322], [4.022, 7.727, 24.522], [4.034, 2.781, 19.057], [7.849, 2.741, 19.045], [0.459, 8.346, 18.641], [6.0, 9.36, 18.739], [5.735, 3.987, 18.784], [5.772, 6.577, 24.102], [4.024, 10.036, 17.016], [8.95, 3.736, 15.816], [4.033, 4.082, 20.84], [7.517, 0.029, 24.462], [4.024, 5.282, 24.474], [5.299, 9.068, 12.922], [4.044, 6.615, 20.44], [5.732, 6.788, 18.709], [4.022, 9.162, 22.985], [2.216, 1.413, 18.874], [4.744, 4.147, 11.849], [7.522, 5.282, 24.479], [2.182, 0.339, 15.076], [9.272, 8.048, 22.711], [0.556, 9.728, 20.746], [5.982, 0.348, 16.775], [5.771, 2.798, 22.707], [0.529, 5.283, 24.482], [2.267, 1.323, 24.094], [1.803, 6.837, 19.154], [10.399, 8.594, 15.533], [2.35, 5.341, 20.35], [9.14, 9.472, 18.831], [0.522, 9.164, 22.987], [0.516, 0.029, 24.462], [9.274, 6.58, 24.107], [9.168, 0.218, 20.392], [7.52, 3.916, 23.004], [7.4, 6.546, 20.578], [4.019, 2.471, 24.523], [0.526, 7.726, 24.521], [2.23, 4.43, 12.595], [2.261, 0.89, 16.84], [10.474, 5.769, 13.969], [3.975, 8.984, 14.646], [9.622, 1.898, 19.56], [4.553, 4.941, 15.979], [9.183, 1.857, 15.592], [9.61, 0.059, 15.173], [2.086, 7.502, 12.15], [5.512, 8.989, 10.28], [7.154, 1.237, 15.173], [4.084, 7.996, 18.746], [5.806, 3.469, 14.644], [8.054, 5.187, 13.812], [10.626, 7.231, 16.988], [6.407, 1.634, 12.735], [4.054, 1.393, 20.638], [1.652, 10.168, 11.936], [0.575, 4.752, 17.232], [2.39, 9.266, 18.891], [9.002, 4.395, 18.663], [7.866, 7.475, 17.332], [1.566, 8.086, 14.69], [1.877, 6.095, 13.801], [2.181, 4.979, 15.637], [4.093, 9.327, 20.746]]}, "run_times": ["melt and quench of 2 cells with the learned potential PET-MAD, 64 runs (170 atoms): 2,102 to 7,234 s each on 4 vCPUs (AMD EPYC, Intel Xeon).", "r²SCAN relaxation, 128 runs (170 atoms): 391 to 4,549 s each on 16 vCPUs (AMD EPYC, Intel Xeon).", "HSE06 single point, 4 runs (170 atoms): 601 to 2,364 s each on 16 vCPUs (AMD EPYC, Intel Xeon)."]}